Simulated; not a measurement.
{"formula": "Rb2SrCaF6", "space_group": "P2_1/c", "property": "relaxed structure and formation energy", "method": {"name": "r²SCAN", "program": "dft", "known_error": "On oxides and halides in our tests, it missed measured formation enthalpies by 0.07 eV per atom and volumes by 1% on average. Its competing phases and elements may have used any of our builds. Put on one zero, their energies agreed within 0.13 meV per atom in nine of ten, but about one magnetic run in fifty ended in another state."}, "notes": ["A learned potential took the relaxation's first steps, and DFT finished it. No distortion of lower symmetry was looked for, except any that an order of spins or orbitals brings, so the crystal may be unstable against one.", "The hull is built from a list of measured and predicted phases of these elements, in the same method. Most of those were relaxed by a learned potential and then loosely by DFT, which in a few left the potential's cell as it was.", "A label such as F1 counts that element's sites, in the structure's order.", "The formation energy is relative to bcc Rb, fcc Sr (ferromagnetic in r²SCAN, unlike the real metal; the moments lower that metal by about 8 meV per Sr atom), fcc Ca and F₂ molecules.", "Our list of phases has no other structure of this formula, so none was compared.", "The gap of a halide in r²SCAN is typically 25 to 35% too narrow, by our tests."], "values": {"formation_energy_eV_per_atom": -3.683, "energy_above_hull_meV_per_atom": 24, "cohesive_energy_eV_per_atom": 4.75, "band_gap_eV": 7.28, "gap_is_direct": false, "least_direct_gap_eV": 7.3, "density_g_per_cm3": 3.64, "volume_Å3_per_atom": 18.81, "magnetic_order": "none", "dimensions_of_bonding": 3, "is_polar": false, "nearest_neighbours_Å": {"Ca–F": 2.25, "Sr–F": 2.39, "Rb–F": 2.83}, "neighbours": {"Rb": "10 F (8 at 2.83 to 3.21 and 2 at 3.60 to 3.62 Å) [2 more F at 3.80 to 3.82 Å]", "Sr": "6 F (4 at 2.39 and 2 at 2.40 Å) [SrF₆ octahedron]", "Ca": "6 F at 2.25 Å [CaF₆ octahedron]", "F1": "1 Ca at 2.25 Å, 1 Sr at 2.39 Å and 4 Rb (2 at 2.83 to 2.94 and 2 at 3.60 to 3.62 Å)", "F2": "1 Ca at 2.25 Å, 1 Sr at 2.39 Å and 3 Rb (1 at 2.84, 1 at 3.10 and 1 at 3.21 Å)", "F3": "1 Ca at 2.25 Å, 1 Sr at 2.40 Å and 3 Rb (1 at 2.84, 1 at 3.10 and 1 at 3.19 Å)"}, "shortest_distances_of_other_pairs_Å": {"Rb–Ca": 3.78, "Rb–Sr": 3.78}, "lowest_mixture_of_other_formulas": [{"formula": "RbCaF3", "space_group": "Pm-3m", "share_of_atoms": 0.5, "formation_energy_eV_per_atom": -3.72, "structure_is_from": "the Materials Project"}, {"formula": "SrF2", "space_group": "Fm-3m", "share_of_atoms": 0.3, "formation_energy_eV_per_atom": -4.24, "structure_is_from": "the Materials Project"}, {"formula": "RbF", "space_group": "Fm-3m", "share_of_atoms": 0.2, "formation_energy_eV_per_atom": -2.87, "structure_is_from": "the Materials Project"}], "energy_above_that_mixture_meV_per_atom": 24}, "structure": {"cell": {"a": 6.411, "b": 6.457, "c": 11.106, "beta": 125.1}, "sites": [["Rb", "4e", 0.2577, 0.0316, 0.7504], ["Sr", "2a", 0, 0, 0], ["Ca", "2d", 0.5, 0, 0.5], ["F", "4e", 0.1888, 0.02, 0.2582], ["F", "4e", 0.2593, 0.7075, 0.0363], ["F", "4e", 0.3314, 0.2226, 0.0375]], "relaxed_in": "r²SCAN", "before_relaxation": {"source": "a calculated one from the Alexandria database", "space_group": "P2_1/c", "cell": {"a": 6.492, "b": 6.546, "c": 11.255, "beta": 125.09}, "sites": [["Rb", "4e", 0.2568, 0.0301, 0.75], ["Sr", "2a", 0, 0, 0], ["Ca", "2d", 0.5, 0, 0.5], ["F", "4e", 0.1897, 0.0207, 0.258], ["F", "4e", 0.2584, 0.7083, 0.0353], ["F", "4e", 0.3301, 0.2233, 0.0371]]}}, "notes_on_the_results": {"notes": ["Through its 6 F, Sr shares corners with 6 Ca. Through its 6 F, Ca shares corners with 6 Sr. That count leaves out Rb.", "No moments survive from a start with parallel spins.", "The band gap is indirect, from a point near k = (0.5, 0.43, −0.33) to Γ. The least direct gap lies at Γ. Here k is in the reciprocal axes of the conventional cell."]}, "run_times": {"relaxation_and_ground_state": ["The learned potential PET-MAD, first guess at the structure, which DFT may not use (20 atoms): 10 s on 4 vCPUs (AMD EPYC).", "r²SCAN single point (20 atoms, 24 k-points, spin-polarised): 25 s on 4 vCPUs (Intel Xeon).", "r²SCAN single point (20 atoms, 96 k-points): 8 s on 16 vCPUs (Intel Xeon).", "r²SCAN relaxation (20 atoms, 24 k-points, 4 steps): 5 s on 16 vCPUs (AMD EPYC).", "r²SCAN single point with band energies, 2 runs (20 atoms, 24 k-points): 9 s (bands at 84 k-points) and 9 s (bands at 31 k-points) on 16 vCPUs.", "Together these used 11 vCPU-minutes."]}}